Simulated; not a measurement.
{"formula": "RbBiZn2Br8", "space_group": "R-3", "property": "refractive index and optical absorption", "method": {"name": "r²SCAN with spin–orbit coupling, by independent particles, with the shift that would give HSE06's gap without the coupling, and without excitons, local fields or phonons", "program": "dft", "known_error": "In our tests it missed 15 measured gaps of compounds of Tl, Pb or Bi by 0.4 eV on average, mostly too low, and eight refractive indices were 4% too high."}, "notes": ["Each transition is smeared by 0.1 eV, which limits how well an onset is placed.", "The remaining notes are on the crystal's structure and ground state.", "Without spin–orbit coupling, the gap in r²SCAN+rVV10 of a compound of Pb, Bi or Po can be far wider than the real one, as it is in PbTe and Bi₂Te₃.", "With spin–orbit coupling a gap in r²SCAN+rVV10 is usually too narrow, so it needn't be nearer the real one than the gap without."], "structure": {"cell": {"a": 6.731, "c": 28.974}, "sites": [["Rb", "3a", 0, 0, 0], ["Bi", "3b", 0, 0, 0.5], ["Zn", "6c", 0, 0, 0.2533], ["Br", "6c", 0, 0, 0.3334], ["Br", "18f", 0.0058, 0.3162, 0.8906]], "relaxed_in": "r²SCAN+rVV10", "starting_structure": "a calculated one from the Alexandria database"}, "values": {"refractive_index_at_long_wavelengths": 2.07, "electronic_permittivity": 4.28, "refractive_index_at_589_nm": 2.21, "refractive_index_at_589_nm_by_polarisation": {"across c": 2.2, "along c": 2.22}, "birefringence_at_long_wavelengths": 0.013, "birefringence_at_589_nm": 0.023, "abbe_number": null, "onset_of_direct_absorption_at_1_per_μm_eV": 2.71, "onset_above_band_gap_eV": 0.03, "onset_of_direct_absorption_at_10_per_μm_eV": 3.25, "direct_absorption_at_589_nm_per_μm": 0, "efficiency_of_an_ideal_solar_cell_0.5_μm_thick_by_direct_absorption_percent": 8.2}, "ground_state": {"method": "r²SCAN+rVV10", "program": "dft", "energy_above_hull_meV_per_atom": 33, "magnetic_order": "none"}, "notes_on_the_results": {"notes": ["Every transition is moved up by 0.61 eV, which without the coupling would make the least direct gap 3.74 eV, as in HSE06. The coupling narrows r²SCAN's least direct gap by 1.03 eV, to 2.10 eV, which the shift makes 2.71 eV. It narrows r²SCAN's band gap by 0.91 eV, and the same change turns the 3.59 eV in HSE06 into 2.68 eV.", "Up to 10 eV, the mean ε₂, smoothed by 0.1 eV, has peaks of 3.8 at 3.5 eV, 4.2 at 5.1 eV and 4.6 at 8.9 eV.", "The mean index rises by 0.1653 from 656 to 486 nm, for an Abbe number of 7.3, which doesn't count, since the crystal absorbs at or near those wavelengths.", "Sunlight (AM1.5G) offers 4.2 mA/cm² above the band gap of 2.68 eV, of which a film 500 nm thick on a mirror, with no reflection at its front, absorbs 3.8. With only the radiative loss of a perfect absorber with that gap, a film's efficiency would be 8.2%.", "Without the coupling, by the same functional and shift, absorption would reach 1 per μm at 3.74 eV, which is 0.15 eV above its band gap of 3.59 eV; the index at 589 nm would be 2.11; the Abbe number would be 15.5; a film's efficiency would be 0.4%."]}, "run_times": {"this_property": ["r²SCAN single point, 2 runs (12 atoms): 9 s (32 k-points) and 14 s (108 k-points) on 4 vCPUs (Intel Xeon).", "r²SCAN single point with band energies (12 atoms, 32 k-points, bands at 52 k-points): 10 s on 16 vCPUs (Intel Xeon).", "r²SCAN single point with band energies, 2 runs (12 atoms, 32 k-points): 19 s (bands at 33 k-points) and 19 s (bands at 30 k-points) on 4 vCPUs (Intel Xeon).", "HSE06 single point with band energies (12 atoms, 32 k-points, bands at 2 k-points): 30 s on 16 vCPUs (Intel Xeon).", "r²SCAN+SOC single point with band energies (12 atoms, 32 k-points, with a search for the band edges over many further k-points): 5 s on 16 vCPUs (AMD EPYC).", "r²SCAN+SOC single point with independent-particle optics (12 atoms, 49 k-points, 1,323-point k-mesh for the optics, 236 bands): 8.9 min on 16 vCPUs (Intel Xeon).", "r²SCAN single point with independent-particle optics (12 atoms, 49 k-points, 1,323-point k-mesh for the optics, 118 bands): 64 s on 16 vCPUs (Intel Xeon).", "r²SCAN single point with independent-particle optics (12 atoms, 49 k-points, 118 bands, k·p interpolation between the k-points): 68 s on 4 vCPUs (Intel Xeon).", "Together these used 3.0 vCPU-hours."]}}